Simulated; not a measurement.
{"formula": "BaAu4Bi2", "space_group": "I4/mmm", "property": "orbital make-up of the electronic states", "method": {"name": "r²SCAN+rVV10, with Löwdin's projections of the states", "program": "our DFT code", "known_error": "In our tests on 61 crystals, our DFT code and VASP agreed within 0.05 eV on a centre and 1 point on a share nine times in ten, but another choice of orbitals often changes a share by 10 to 60% of itself, and typically moves a centre by 0.1 eV, or by 0.3 for an early metal's d and 0.7 for a metal's p."}, "notes": ["Our DFT code projects the states on free atoms' orbitals, made orthogonal by Löwdin's method, and our own script averages over energy, so counts and shares are approximate.", "A shell's centre is the mean energy of the middle 80% of its filled states, over all its element's atoms, and its marks are the means around their 10% and 90% points. Its count includes its share of the bonds, so a formally empty shell has one too.", "Energies are from the Fermi level, and states are counted down to −12 eV, or −17 for Ba 5p, Bi 6s and Bi 6p. A shell may have gaps between its marks, so its centre is a mean and needn't be a level. Weight in a distant band can pull a mark far out, and the centre too.", "Densities of states are of both spins, and are converged to about 5%, except beside narrow peaks and in dips. Those at the Fermi level are averaged over about 0.1 eV, so beside a steep edge they take in its tail.", "The rest of the states lies in shells that aren't named, such as most elements' outer s, or in no orbital, as between the atoms. Most metals' empty p shells aren't projected on, so their neighbours' counts and shares take in part of that weight.", "The empty d shell of Ba is projected on for the shares, and not for the counts.", "The d shell of Ba is wide enough to take in part of the neighbours' states, so its weight at the Fermi level can be too high.", "These states are calculated without spin–orbit coupling, which would split Au 5d, Ba 5p and Bi 6p."], "structure": {"cell": {"a": 7.445, "c": 6.289}, "sites": [["Ba", "2a", 0, 0, 0], ["Au", "8h", 0.313, 0.313, 0], ["Bi", "4d", 0, 0.5, 0.25]], "relaxed_in": "r²SCAN+rVV10", "starting_structure": "a calculated one from the Alexandria database"}, "values": {"filled_shells": {"Ba 5p": {"electrons_per_atom": 6.0, "centre_eV": -13.8, "lower_mark_eV": -13.9, "upper_mark_eV": -13.3}, "Au 5d": {"electrons_per_atom": 9.7, "centre_eV": -4.38, "lower_mark_eV": -5.6, "upper_mark_eV": -3.1}, "Bi 6s": {"electrons_per_atom": 1.9, "centre_eV": -10.99, "lower_mark_eV": -12.8, "upper_mark_eV": -3.7}, "Bi 6p": {"electrons_per_atom": 3.4, "centre_eV": -3.57, "lower_mark_eV": -7.1, "upper_mark_eV": -0.6}}, "states_at_the_fermi_level_per_eV_per_atom": 0.36, "mean_states_per_eV_per_atom_in_ranges_from_the_fermi_level": {"−1.5 to 0 eV": 0.38, "−0.3 to 0 eV": 0.37, "0 to 0.3 eV": 0.36, "0 to 1.5 eV": 0.41}, "shares_at_the_fermi_level_percent": {"Bi 6p": 36, "Ba 5d": 17, "Au 5d": 12, "Bi 6s": 3, "the rest": 32}, "states_at_the_fermi_level_per_eV_per_atom_of_its_element": {"Ba 5d": 0.43, "Au 5d": 0.077, "Bi 6s": 0.04, "Bi 6p": 0.46}}, "ground_state": {"method": "r²SCAN+rVV10", "program": "our DFT code", "energy_above_hull_meV_per_atom": 137, "magnetic_order": "none"}, "notes_on_the_results": {"notes": ["Within 1.5 eV of the Fermi level the density of states, per eV and atom and averaged over about 0.1 eV, is highest (0.54) at +0.45 eV. Within 1.5 eV of the Fermi level it is lowest (0.31) at +0.90 eV."]}, "run_times": {"this_property": ["Our DFT code, r²SCAN+rVV10 single point with density of states, 2 runs (7 atoms, 8×8×8 k-mesh, 14×14×14 k-mesh for the density of states): 11 to 13 s each on 16 vCPUs (AMD EPYC).", "Of these, the runs added for the analysis of the shells (methods run: r²SCAN+rVV10) used 3.5 vCPU-minutes.", "Of these, the runs added for the analysis of the Fermi level (methods run: r²SCAN+rVV10) used 2.9 vCPU-minutes.", "A calculation may also rest on runs that weren't added for it."]}}